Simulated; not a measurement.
{"formula": "K5CoO2Te", "space_group": "P4/mmm", "property": "band gap and magnetic moments under pressure", "method": {"name": "r²SCAN+rVV10, from cells of slightly less and more volume with the shape and atoms relaxed, at 0 K", "program": "dft", "known_error": "In our tests of r²SCAN on nine mostly stiff crystals without moments, the gap's dE/d ln V was on average 1.0 eV from the measured one and its dE/dP 7 meV per GPa, though a soft crystal's error per GPa can be many times that, and those tests say nothing of a magnet's slopes."}, "notes": ["The slopes leave out spin–orbit coupling, which can change them.", "The remaining notes are on the crystal's structure and ground state.", "Without a U, the gap in r²SCAN+rVV10 of a compound with moments on an open d shell can be several times too narrow.", "r²SCAN+rVV10 can choose the wrong magnetic order, or give one to a crystal that really has none."], "caution": "Some of these results are doubtful; see the notes after them.", "values": {"gap_slope_with_pressure_meV_per_GPa": 42.4, "gap_slope_with_log_volume_eV": -1.1, "least_direct_gap_slope_with_log_volume_eV": -1.1, "log_moment_slope_with_log_volume": 0.14, "hydrostatic_bulk_modulus_GPa": 25.9}, "structure": {"cell": {"a": 5.363, "c": 8.81}, "sites": [["K", "1a", 0, 0, 0], ["K", "4i", 0, 0.5, 0.2733], ["Co", "1b", 0, 0, 0.5], ["O", "2g", 0, 0, 0.3031], ["Te", "1c", 0.5, 0.5, 0]], "relaxed_in": "r²SCAN+rVV10", "starting_structure": "a calculated one, made by putting other elements into a structure from the Materials Project or the Crystallography Open Database and relaxing it with the learned potential PET-OMat"}, "ground_state": {"method": "r²SCAN+rVV10", "program": "dft", "energy_above_hull_meV_per_atom": 0, "band_gap_eV": 0.73, "band_gap_with_spin_orbit_eV": 0.7, "magnetic_order": "antiferromagnetic"}, "notes_on_the_results": {"notes": ["With 2% less and more volume (steps of 0.02 in ln V), and the shape and atoms relaxed, in the same magnetic order, the pressure changes by +0.54 and −0.49 GPa, which is a bulk modulus of 25.9 GPa. Each 1% of volume changes a by 0.38% and c by 0.24%.", "The r²SCAN+rVV10 gap changes by +22 meV when squeezed and by −22 meV when stretched, so dE/d ln V is −1.10 eV and dE/dP is 42.4 meV per GPa.", "The gap stays direct, so the least direct gap has nearly the same slope.", "The integral of the spin density's size, which is 0.28 μB per atom, changes by −0.28% when squeezed and by +0.29% when stretched, so d ln m/d ln V is 0.14.", "Its elastic constants didn't settle whether the structure is mechanically stable, and these results are for it with its symmetry kept."]}, "run_times": {"this_property": ["r²SCAN+rVV10 relaxation in a fixed cell, 5 runs (18 atoms, 75 k-points, spin-polarised): from 16 s (1 step) to 24 s (3 steps) on 16 vCPUs (Intel Xeon), summing to 1.7 min.", "r²SCAN+rVV10 single point with band energies, 3 runs (18 atoms, 75 k-points, bands at 18 k-points, spin-polarised): 15 to 44 s each on 16 vCPUs (Intel Xeon), summing to 78 s.", "Together these used 48 vCPU-minutes."]}}